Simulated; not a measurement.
{"formula": "NbRuCuSn", "space_group": "F-43m", "property": "elastic stiffness", "method": {"name": "r²SCAN, from the stresses under strains of about 1% with the atoms relaxed, at 0 K", "program": "dft", "known_error": "In our tests of r²SCAN on semiconductors and insulators without moments, the bulk modulus was typically 6% from the measured one (167 crystals), and the shear modulus 4%, mostly too high (57). The strained cells have tetrahedra with Blöchl's correction."}, "notes": ["The constants are the independent ones, in Voigt's notation.", "The values leave out spin–orbit coupling.", "The remaining notes are on the crystal's structure and ground state.", "In an intermetallic compound, boride, carbide or silicide of a transition metal, the gap in r²SCAN can be too wide as well as too narrow."], "structure": {"cell": {"a": 6.324}, "sites": [["Nb", "4a", 0, 0, 0], ["Ru", "4c", 0.25, 0.25, 0.25], ["Cu", "4d", 0.75, 0.75, 0.75], ["Sn", "4b", 0.5, 0.5, 0.5]], "relaxed_in": "r²SCAN", "starting_structure": "a calculated one from the Open Quantum Materials Database"}, "values": {"bulk_modulus_GPa": null, "shear_modulus_GPa": null, "young_modulus_GPa": null, "poisson_ratio": null, "elastically_stable": false, "elastic_constants_GPa": {"C11": 190, "C12": 196, "C44": 70.3}, "density_g_per_cm3": 9.88}, "ground_state": {"method": "r²SCAN", "program": "dft", "energy_above_hull_meV_per_atom": 105, "magnetic_order": "none"}, "notes_on_the_results": {"notes": ["The crystal is mechanically unstable, and has no moduli: a strain in the proportions ε₁ = ε₂ = −0.5, ε₃ = 1 lowers its energy."]}, "run_times": {"this_property": ["r²SCAN relaxation in a fixed cell for the elastic constants, 2 runs (4 atoms, 17×17×17 k-mesh, 4 steps): 25 to 30 s each on 16 vCPUs (Intel Xeon)."]}}